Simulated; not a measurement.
{"formula": "CuI", "space_group": "F-43m", "property": "the electronic and static permittivities, Born charges and optical vibrations at Γ", "method": {"name": "the dielectric response, starting from the crystal as relaxed in HSE06", "program": "our DFT code", "run_in": "HSE06", "as_run": ["Our DFT code calculated the response to a field and the vibrations at Γ by perturbation theory in HSE06, for the relaxed crystal."], "by_quantity": ["birefringence: HSE06, of the electrons alone, at long wavelengths; in size", "refractive index: HSE06, of the electrons alone, at long wavelengths"], "in_general": "Perturbation theory gives the electronic permittivity and, except in most magnets, the Born charges. Where it can't take the ground state's functional, another stands in. Harmonic vibrations give the ions' part. Against measurements, r²SCAN's electronic permittivity was typically 5% off (HSE06's 2%), at worst 31% high or 66% low, and the top frequency 3%. Across 120 crystals, r²SCAN's static permittivity was typically 4% off below 20, and 21% above. Our DFT code gives the electrons' response and force constants. A repeat uses VASP. Our own scripts take slopes where runs give only forces or Berry phases, impose symmetry and sum rules, find the modes, and apply Gonze and Lee's formulas."}, "notes": ["Our DFT code calculated the response to a field and the vibrations at Γ by perturbation theory in HSE06, for the relaxed crystal."], "values": {"electronic_permittivity": 4.93, "static_permittivity": 6.6, "refractive_index": 2.221, "birefringence": 0, "lowest_optical_vibration_at_Γ_in_cm⁻¹": 122, "highest_vibration_at_Γ_without_the_longitudinal_shift_in_cm⁻¹": 122, "highest_vibration_at_Γ_with_the_longitudinal_shift_in_cm⁻¹": 141}, "structure": {"cell": {"a": 6.095}, "sites": [["Cu", "4a", 0, 0, 0], ["I", "4c", 0.25, 0.25, 0.25]], "relaxed_in": "HSE06", "starting_structure": "a measured one from the Crystallography Open Database"}, "notes_on_the_results": {"notes": ["Electronic permittivity ε∞, with the ions held: 4.93. Well below the gap and above the vibrations, the mean gives a refractive index of 2.221.", "Born charges in e, as means over directions: Cu +1.09, I −1.09.", "Static permittivity, with the ions free and the cell held: 6.58. The ions' part comes from the vibration at 122 cm⁻¹, whose kinetic energy is 67% Cu and 33% I.", "Optical vibrations at Γ, without the longitudinal shift, in cm⁻¹: 122* (×3). Those marked * are infrared-active. With the field that a long polar wave brings, the highest frequency in any direction is 141 cm⁻¹."]}, "run_times": {"this_calculation": ["Our DFT code, HSE06 DFPT Γ-point phonons with their ground state (2 atoms, 7×7×7 k-mesh): 84 s on 16 vCPUs (Intel Xeon).", "Our DFT code, HSE06 single point (2 atoms, 4×4×4 k-mesh): 3 s on 16 vCPUs (Intel Xeon).", "Our DFT code, HSE06 DFPT permittivity and Born charges with their ground state (2 atoms, 4×4×4 k-mesh, 4×4×4 k-mesh for the field's response in a reduced basis, 3×3×3 k-mesh for the exact exchange in that response): 29 s on 16 vCPUs (Intel Xeon).", "Together these used 31 vCPU-minutes."]}}